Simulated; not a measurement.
{"formula": "Ba6SbB3S12", "space_group": "P2_1/c", "property": "a calculation that gave no result", "of": "relaxed structure and ground state", "method": {"name": "AM05", "program": "VASP 6.6.1", "in_general": "The crystal is relaxed with density functional theory in VASP, a plane-wave PAW code, using AM05, a GGA functional, with spin. DFT starts from a learned potential's guess (PET-MAD or PET-OMat) where that lies near the starting structure, and from the starting structure too where the guess goes far. A few collinear magnetic orders are tried wherever a moment survives, and the relaxation keeps the starting symmetry unless such an order lowers it. All this is at 0 K, for perfectly ordered crystals, without zero-point energy, spin–orbit coupling, a Hubbard U or long-range dispersion forces. VASP gives the energies, forces and stresses, and our own optimiser moves the atoms and the cell, with the stress corrected for the finite cutoff."}, "notes": ["Its times may leave out other runs that it had begun."], "structure": {"relaxed_in": null, "starting_structure": "a measured one from the Crystallography Open Database", "before_relaxation": {"space_group": "P2_1/c", "cell": {"a": 12.925, "b": 21.139, "c": 8.419, "beta": 101.74}, "sites": [["Ba", "4e", 0.0126, 0.159, 0.3737], ["Ba", "4e", 0.1091, 0.6313, 0.6559], ["Ba", "4e", 0.2638, 0.0829, 0.0563], ["Ba", "4e", 0.2687, 0.0124, 0.5466], ["Ba", "4e", 0.3694, 0.6373, 0.403], ["Ba", "4e", 0.4865, 0.667, 0.9672], ["Sb", "4e", 0.2602, 0.2471, 0.2368], ["B", "4e", 0.0562, 0.0051, 0.7679], ["B", "4e", 0.2359, 0.7206, 0.0245], ["B", "4e", 0.4715, 0.5309, 0.734], ["S", "4e", 0.0785, 0.0196, 0.2357], ["S", "4e", 0.0914, 0.0843, 0.7092], ["S", "4e", 0.1116, 0.2049, 0.0375], ["S", "4e", 0.1332, 0.7378, 0.3924], ["S", "4e", 0.1647, 0.5492, 0.3426], ["S", "4e", 0.2311, 0.6351, 0.0287], ["S", "4e", 0.2633, 0.1532, 0.4149], ["S", "4e", 0.3364, 0.5559, 0.7263], ["S", "4e", 0.3461, 0.7396, 0.6566], ["S", "4e", 0.4083, 0.2063, 0.1268], ["S", "4e", 0.4335, 0.4127, 0.3144], ["S", "4e", 0.4939, 0.5497, 0.2012]]}}, "notes_on_the_results": {"notes": ["It was stopped before it finished."]}, "run_times": {"this_calculation": ["The learned potential PET-MAD, first guess at the structure, which DFT may not use (88 atoms): 20 s on 4 vCPUs (AMD EPYC).", "VASP, AM05 single point, 2 runs (88 atoms): 20 min (4 k-points, spin-polarised, light settings) and 37 min (12 k-points) on 32 vCPUs (AMD EPYC).", "The learned potential PET-OMat, finite-difference Hessian to precondition DFT's relaxation (88 atoms): 60 s on 4 vCPUs (AMD EPYC).", "VASP, AM05 relaxation (88 atoms, 4 k-points, 4 steps): 65 min on 32 vCPUs (AMD EPYC).", "VASP, AM05 single point with band energies, unfinished, 2 runs (88 atoms): 6.7 h (6 k-points) and 10 h (12 k-points) on 32 vCPUs (AMD EPYC).", "Together these used 598 vCPU-hours."]}}